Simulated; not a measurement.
{"formula": "CoSeO4·5H2O", "space_group": "P-1", "property": "surface energy and band edges", "of": {"face": "(1 0 0)", "termination": "O, with H at 1.03 Å and SeO2H2 at 1.55 Å beneath it as cut"}, "method": {"name": "r²SCAN+U+rVV10 (U = 2.3 eV on Co) on a slab", "program": "dft"}, "notes": ["The cut isn't flat, but goes round some atoms.", "The cut breaks only hydrogen bonds, 15.7 H···O (1.73 to 1.80 Å) per nm², for the two new faces together.", "In the slab's middle, the orbitals that have a U started from the crystal's own filling. Near its faces they went on from a thinner slab's, which had started from that too. The free atoms were slightly shaken. The outer ions' other fillings weren't searched, and one may lie lower.", "The slab is bare and stoichiometric. A learned potential (PET-OMat) chose its cut and starting positions, from which r²SCAN+U+rVV10 relaxed it, with its middle held.", "The remaining notes are on the crystal's structure and ground state.", "In our tests on oxides, the gap in r²SCAN with a U missed measured ones by 0.5 eV on average, and was about as often too wide as too narrow.", "r²SCAN+U+rVV10 can choose the wrong magnetic order, or give one to a crystal that really has none."], "caution": "Some of these results are doubtful; see the notes after them.", "structure": {"cell": {"a": 6.16, "b": 6.263, "c": 10.448, "alpha": 76.26, "beta": 81.86, "gamma": 70.99}, "sites": [["Co", "1a", 0, 0, 0], ["Co", "1g", 0, 0.5, 0.5], ["H", "2i", 0.1091, 0.1583, 0.709], ["H", "2i", 0.1052, 0.3138, 0.0949], ["H", "2i", 0.1681, 0.6217, 0.8866], ["H", "2i", 0.2244, 0.789, 0.5109], ["H", "2i", 0.2693, 0.9395, 0.298], ["H", "2i", 0.2449, 0.6087, 0.6475], ["H", "2i", 0.3015, 0.1062, 0.3772], ["H", "2i", 0.3454, 0.1596, 0.6293], ["H", "2i", 0.3498, 0.1742, 0.8711], ["H", "2i", 0.4399, 0.898, 0.8944], ["Se", "2i", 0.3569, 0.528, 0.2109], ["O", "2i", 0.0278, 0.7321, 0.9164], ["O", "2i", 0.145, 0.6922, 0.5754], ["O", "2i", 0.1753, 0.791, 0.1733], ["O", "2i", 0.1797, 0.1961, 0.6209], ["O", "2i", 0.2923, 0.4109, 0.3646], ["O", "2i", 0.3056, 0.0327, 0.9018], ["O", "2i", 0.3522, 0.3646, 0.1104], ["O", "2i", 0.3476, 0.9437, 0.3715], ["O", "2i", 0.3822, 0.4479, 0.7967]], "relaxed_in": "r²SCAN+U+rVV10 (U = 2.3 eV on Co)", "starting_structure": "a calculated one from the Materials Project", "slab": {"atoms": 126, "thickness_A": 17.4, "surface_cell": {"a": 6.26, "b": 10.45, "gamma": 76.3}}}, "values": {"surface_energy_J_per_m2": null, "ionisation_energy_eV": null, "electron_affinity_eV": null}, "ground_state": {"method": "r²SCAN+U+rVV10", "program": "dft", "energy_above_hull_meV_per_atom": 0, "magnetic_order": "ferromagnetic", "kind_of_order_is_decided_in_this_method": false}, "notes_on_the_results": {"notes": ["The slab, or the cell that it's set against, may not have kept the crystal's state of spins and orbitals. So its figures are unreliable, and none is given as a value.", "The remaining notes are on the crystal's structure and ground state.", "The magnetic order is undecided, since the lowest states are too close to rank with confidence."], "on_the_method": {"known_error": "None applies, since it gives no value."}}, "run_times": {"this_property": ["The learned potential PET-OMat, first guess at the structure, which DFT may not use (42 atoms): 14 s on 4 vCPUs (AMD EPYC).", "The learned potential PET-OMat, screening and relaxations of candidate slabs, 4 runs: from 4.4 min (at most 96 atoms, 1 face) to 22 min (at most 200 atoms, 9 faces) on 16 vCPUs, summing to 43 min.", "r²SCAN+U+rVV10 relaxation in a fixed cell, 9 runs (spin-polarised): from 31 s (42 atoms, 40 k-points, 6 steps) to 4.6 min (210 atoms, 6 k-points, cell with vacuum, 6 steps) on 16 vCPUs, summing to 17 min.", "r²SCAN+U+rVV10 single point, 11 runs (spin-polarised): from 11 s (42 atoms, 40 k-points) to 2.3 min (210 atoms, 8 k-points, cell with vacuum) on 16 vCPUs, summing to 7.8 min.", "r²SCAN+U+rVV10 single point with band energies, 5 runs (spin-polarised): from 9 s (42 atoms, 18 k-points, bands at 1 k-point) to 5.1 min (210 atoms, 8 k-points, bands at 17 k-points, cell with vacuum) on 16 vCPUs, summing to 9.9 min.", "HSE06 single point with band energies (42 atoms, 18 k-points, bands at 2 k-points, spin-polarised): 66 s on 16 vCPUs (AMD EPYC).", "HSE06 single point, 2 runs (spin-polarised, cell with vacuum): 3.0 min (126 atoms, 2 k-points) and 3.0 min (84 atoms, 4 k-points) on 16 vCPUs (AMD EPYC).", "Together these used 23 vCPU-hours.", "These runs were for 3 cuts of its faces together."]}}